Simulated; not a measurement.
{"formula": "BaZn2As2", "space_group": "I4/mmm", "property": "Seebeck coefficient against doping and temperature", "of": {"carriers": "holes"}, "method": {"name": "Boltzmann equation at a constant relaxation time, on HSE06's bands with spin–orbit coupling, as our own script fitted them to its levels and r²SCAN's", "program": "The DFT code and BoltzTraP2 26.3.1", "known_error": "In our tests on five undoped semimetals at 300 K, it had the wrong sign in two, and missed the measured coefficients by 8 to 79 μV/K, while it gave another, Fe₂VAl, a false gap of about 1 eV. In later tests with the DFT code on ScAs and WSi₂, whose bands overlap by over 1 eV, it had the right signs, and missed their small coefficients by up to 7 μV/K. In our tests on 16 doped crystals with gaps under 1 eV in r²SCAN, it missed 66 measured coefficients by 20 μV/K in the median, and nine in ten by under 70."}, "notes": ["BoltzTraP2 interpolated the bands from 173 k-points that symmetry leaves distinct, and misses further points near the edges by about 1 meV.", "The undoped values hang on the gap, and the coefficient above all on the assumption that electrons and holes have the same relaxation time. At 300 K they hold only for a perfect crystal, since a real one's defects can outnumber so few carriers.", "Each mass is that of one parabolic band with as many holes and the same conductivity or Seebeck coefficient. Those are of the holes alone, and count the undoped crystal's own among them.", "The values without an axis are for grains of all orientations side by side.", "While one sign of carrier conducts, the coefficient depends on how the relaxation time changes with energy, and not on its length. The second set of values has scattering in proportion to the density of states, which in doped crystals missed measurements by more, nearly always falling short, and sometimes had the wrong sign.", "Doping only moves the Fermi level in the static crystal's bands, which is crude at 10²¹ per cm³. Phonon drag and polarons are left out, and whether the crystal can be so doped or so heated isn't calculated.", "The remaining notes are on the crystal's structure and ground state.", "A real form can lie above another if it is made at high pressure or temperature. DFT can also misrank two forms, as r²SCAN puts rutile above anatase, and hcp Co above bcc."], "caution": "Some of these results are doubtful; see the notes after them.", "values": {"net_doping_per_cm3": [1e+18, 1e+19, 1e+20, 1e+21], "seebeck_coefficient_microvolt_per_K": {"300 K": [350, 171, 58, 39], "600 K": [94, 255, 121, 84], "900 K": [-34, 148, 184, 123]}, "seebeck_coefficient_with_scattering_by_density_of_states_microvolt_per_K": {"300 K": [281, 109, 13, -18], "600 K": [28, 174, 42, -9], "900 K": [-94, 37, 75, 8]}, "seebeck_coefficient_by_axis_microvolt_per_K": {"a": {"300 K": [351, 176, 74, 53], "600 K": [-134, 250, 153, 110], "900 K": [-175, 19, 228, 154]}, "c": {"300 K": [350, 170, 50, 20], "600 K": [349, 257, 103, 46], "900 K": [257, 276, 154, 73]}}, "conductivity_over_relaxation_time_1e18_per_ohm_m_s": {"300 K": [0.1, 0.93, 6.4, 34], "600 K": [0.21, 0.77, 5.8, 34], "900 K": [0.88, 1.0, 5.2, 34]}, "conductivity_over_relaxation_time_by_axis_1e18_per_ohm_m_s": {"a": {"300 K": [0.042, 0.39, 3.1, 29], "600 K": [0.17, 0.37, 3.1, 30], "900 K": [0.89, 0.75, 3.2, 31]}, "c": {"300 K": [0.22, 2.0, 13, 42], "600 K": [0.3, 1.6, 11, 40], "900 K": [0.86, 1.5, 9.2, 38]}}, "undoped_seebeck_coefficient_microvolt_per_K": {"300 K": -21, "600 K": -49, "900 K": -58}, "undoped_seebeck_coefficient_with_scattering_by_density_of_states_microvolt_per_K": {"300 K": -24, "600 K": -87, "900 K": -109}, "undoped_seebeck_coefficient_by_axis_microvolt_per_K": {"a": {"300 K": -366, "600 K": -248, "900 K": -191}, "c": {"300 K": 526, "600 K": 325, "900 K": 247}}, "undoped_conductivity_over_relaxation_time_1e18_per_ohm_m_s": {"300 K": 0.0058, "600 K": 0.21, "900 K": 0.89}, "undoped_conductivity_over_relaxation_time_by_axis_1e18_per_ohm_m_s": {"a": {"300 K": 0.0053, "600 K": 0.2, "900 K": 0.93}, "c": {"300 K": 0.0067, "600 K": 0.22, "900 K": 0.81}}, "undoped_carriers_of_each_sign_per_cm3": {"300 K": 2.7e+16, "600 K": 1.2e+18, "900 K": 5.7e+18}, "fermi_level_below_the_valence_band_top_eV": {"300 K": [-0.04, 0.03, 0.18, 0.47], "600 K": [-0.12, -0.02, 0.15, 0.45], "900 K": [-0.14, -0.09, 0.11, 0.42]}, "conductivity_mass_in_electron_masses": {"300 K": [0.28, 0.3, 0.44, 0.84], "600 K": [0.36, 0.38, 0.48, 0.84], "900 K": [0.46, 0.47, 0.55, 0.84]}, "seebeck_mass_in_electron_masses": {"300 K": [0.33, 0.35, 0.42, 1.3], "600 K": [0.39, 0.4, 0.49, 1.5], "900 K": [0.5, 0.51, 0.62, 1.6]}, "highest_power_factor_over_relaxation_time_1e10_W_per_m_K2_s": {"300 K": 5.2, "600 K": 24, "900 K": 51}, "doping_at_that_power_factor_per_cm3": {"300 K": 1e+21, "600 K": 1e+21, "900 K": 1e+21}, "seebeck_coefficient_at_that_power_factor_microvolt_per_K": {"300 K": 39, "600 K": 84, "900 K": 123}, "with_a_coefficient_of_at_least_100_microvolt_per_K": {"highest_power_factor_over_relaxation_time_1e10_W_per_m_K2_s": {"300 K": 2.8, "600 K": 9.2}, "doping_at_that_power_factor_per_cm3": {"300 K": 2e+19, "600 K": 2e+20}, "seebeck_coefficient_at_that_power_factor_microvolt_per_K": {"300 K": 137, "600 K": 100}}, "gap_of_these_bands_eV": 0.27}, "structure": {"cell": {"a": 4.113, "c": 13.636}, "sites": [["Ba", "2a", 0, 0, 0], ["Zn", "4d", 0, 0.5, 0.25], ["As", "4e", 0, 0, 0.3617]], "relaxed_in": "r²SCAN", "starting_structure": "a calculated one from the Materials Project"}, "ground_state": {"method": "r²SCAN", "program": "dft", "energy_above_hull_meV_per_atom": 28, "magnetic_order": "none"}, "notes_on_the_results": {"notes": ["The bands are r²SCAN's, corrected by a fit to HSE06's own levels at 44 k-points. Near the edges the fit misses a point that is left out of it by about 2 meV, on average.", "The bands have a gap of 0.27 eV, against an overlap of 0.02 eV in r²SCAN with spin–orbit coupling.", "Within 0.3 eV of their top, the valence bands have maxima at Γ (one valley) and at Γ (one valley, 0.23 eV lower).", "If the real crystal has a gap, even HSE06 may leave it too narrow or closed, since the structure was relaxed without one, which can move the bonds that set it.", "The undoped crystal's own electrons and holes change the coefficient by 10 μV/K or more up to 10¹⁹ per cm³ at 600 K and up to 10¹⁹ at 900 K, and the second set's often at heavier doping and lower temperature too. Those values, of which some even have their sign reversed, hang on the gap, and on giving electrons and holes the same relaxation time.", "The highest power factor is sought among the dopings of 10¹⁷ to 10²¹ per cm³ that give the coefficient the carriers' own sign, and leave the Fermi level within 0.5 eV of the gap. At 300, 600 and 900 K it is still rising at one of those limits. At 300 and 600 K its coefficient is under 100 μV/K in size, so the carriers' own conduction of heat would leave a poor thermoelectric.", "The remaining notes are on the crystal's structure and ground state.", "The crystal lies 28 meV per atom above another structure of this formula, a measured one (COD 7221354) in space group Pnma.", "The ground state's bands, in r²SCAN, touch or overlap only slightly, and that functional can close a real gap."]}, "run_times": {"this_property": ["r²SCAN+SOC single point with band energies, 6 runs (5 atoms, 512 k-points): from 10 s (bands at 25 k-points) to 13 s (bands at 84 k-points) on 16 vCPUs (AMD EPYC), summing to 68 s.", "Gaussian-process model of a hybrid's correction to the bands, 3 runs: 1 s each on 4 vCPUs (AMD EPYC), summing to 3 s.", "HSE06+SOC single point with band energies, 2 runs (5 atoms, 75 k-points, light settings): 40 s (bands at 14 k-points) and 55 s (bands at 18 k-points) on 16 vCPUs (AMD EPYC).", "BoltzTraP2, band interpolation and Boltzmann transport (5 atoms, 5 bands, 173 irreducible k-points): 11 s on 4 vCPUs (AMD EPYC).", "BoltzTraP2, band interpolation and search for valleys (5 atoms, 5 bands, 173 irreducible k-points): 9 s on 4 vCPUs (AMD EPYC).", "Together these used 45 vCPU-minutes."]}}